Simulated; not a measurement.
{"formula": "Hg3S2F2", "space_group": "I2_13", "property": "band gap under pressure", "method": {"name": "r²SCAN, from cells of slightly less and more volume with the shape and atoms relaxed, at 0 K", "program": "dft", "known_error": "In our tests of r²SCAN on nine mostly stiff crystals without moments, the gap's dE/d ln V was on average 1.0 eV from the measured one and its dE/dP 7 meV per GPa, though a soft crystal's error per GPa can be many times that."}, "notes": ["The slopes leave out spin–orbit coupling, which can change them.", "The remaining notes are on the crystal's structure and ground state.", "The gap in r²SCAN is typically 20 to 30% too narrow, by our tests."], "caution": "Some of these results are doubtful; see the notes after them.", "structure": {"cell": {"a": 8.183}, "sites": [["Hg", "12b", 0.3278, 0, 0.25], ["S", "8a", 0.2887, 0.2887, 0.2887], ["F", "8a", 0.033, 0.033, 0.033]], "relaxed_in": "r²SCAN", "starting_structure": "a measured one from the Crystallography Open Database"}, "values": {"gap_slope_with_pressure_meV_per_GPa": null, "gap_slope_with_log_volume_eV": null, "least_direct_gap_slope_with_log_volume_eV": null, "hydrostatic_bulk_modulus_GPa": 39.6}, "ground_state": {"method": "r²SCAN", "program": "dft", "energy_above_hull_meV_per_atom": 0, "band_gap_eV": 2.42, "band_gap_with_spin_orbit_eV": 2.39, "magnetic_order": "none"}, "notes_on_the_results": {"notes": ["With 2% less and more volume (steps of 0.02 in ln V), and the shape and atoms relaxed, the pressure changes by +0.85 and −0.74 GPa, which is a bulk modulus of 39.6 GPa.", "The r²SCAN gap changes by +9 meV when squeezed and by −20 meV when stretched. Those make no single slope. The squeezed side alone gives a dE/d ln V of −0.45 eV and the stretched side −1.00, and neither counts as a result.", "The least direct gap changes by +9 meV when squeezed and by −67 meV when stretched. Those make no single slope. The squeezed side alone gives a dE/d ln V of −0.43 eV and the stretched side −3.33, and neither counts as a result."]}, "run_times": {"this_property": ["r²SCAN relaxation in a fixed cell, 3 runs (14 atoms, 6×6×6 k-mesh): from 8 s (1 step) to 19 s (5 steps) on 16 vCPUs (AMD EPYC), summing to 45 s.", "r²SCAN single point with band energies, 3 runs (14 atoms, 32 k-points, bands at 8 k-points): 10 to 12 s each on 4 vCPUs (AMD EPYC), summing to 34 s.", "Together these used 14 vCPU-minutes."]}}